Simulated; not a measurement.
{"series": "on several surfaces: first SiMeCl₃ binds at X–H and loses Cl as HCl; and in this step H₂O replaces the grafted group's Cl with OH, releasing HCl", "what_changes": "the surface", "about": "These values are gathered from the members' own records, and the series may have further members that aren't given here. A pair of members is compared in the methods that have both. The methods disagree on it if two put it in opposite orders, each by more than any stated margin, and it's otherwise too close to tell if one is within that margin. Signs are counted likewise. A percentage is null where the mean size is within the margin. Agreement between methods doesn't show that they're right.", "quantities": [{"quantity": "the barrier from the lowest earlier minimum on the surface to the saddle, in eV", "methods_and_checks": [{"for": ["amorphous SiO₂ with 4.1 OH per nm²"], "about": "Plane-wave PAW DFT on slabs in VASP 6.6.1, with no zero-point terms. A learned potential proposed the structures, r²SCAN+rVV10 converged them, and any other method is a single point on those. This sort of step missed our check against measurements. Against 4 measured apparent activation energies, of silanes with silica's OH and of water with Al–CH₃, with zero-point terms added, r²SCAN+rVV10 was off by 0.27 eV on average (31% of their mean size), and too low in 2. On the same structures the error was 0.26 eV (30%) in HSE06-D3(BJ), 0.28 eV (33%) in rev-vdW-DF2, 0.48 eV (56%) in RPBE. Of 5 differences over 0.3 eV between those cases, r²SCAN+rVV10 had the right sign in 3, and was off by 0.45 eV (55%) on average. One reference was measured in supercritical CO₂, and one is our slope through two measured rates. No barrier of a metal precursor, or on a nitride, was checked. As a rough test of energies, one molecule's ligand exchanges in r²SCAN+rVV10 released this share of a whole cycle's measured heat, which includes the film's condensation: 72% for Al₂O₃. These checks, and any counts of repeated searches, are from calculations in our DFT code, another code. On our DFT code's structures for 81 cases, VASP's barriers and energies differed from that code's by a mean 0.016 eV in r²SCAN+rVV10 (1.4% of their mean size), by 0.009 eV or less in HSE06-D3(BJ) and RPBE (under 1%), and by 0.031 eV in rev-vdW-DF2 (3%). In the 38 quickest of 64 cases that were repeated whole, r²SCAN+rVV10's values differed by a median 0.013 eV (1%). But three of those searches ended with another path or site, and had values up to fourfold, or 1.5 eV, apart. RPBE has no dispersion term, so can put a state that dispersion binds, as it does a large adsorbed molecule, far too high. The methods' agreement is therefore also counted without it."}, {"for": ["α-cristobalite SiO₂(101) with 4.9 single silanols per nm²"], "about": "Plane-wave PAW DFT on slabs in VASP 6.6.1, with no zero-point terms. A learned potential proposed the structures, r²SCAN+rVV10 converged them, and any other method is a single point on those. This sort of step missed our check against measurements. Against 4 measured apparent activation energies, of silanes with silica's OH and of water with Al–CH₃, with zero-point terms added, r²SCAN+rVV10 was off by 0.27 eV on average (31% of their mean size), and too low in 2. On the same structures the error was 0.26 eV (30%) in HSE06-D3(BJ), 0.28 eV (33%) in rev-vdW-DF2, 0.48 eV (56%) in RPBE. Of 5 differences over 0.3 eV between those cases, r²SCAN+rVV10 had the right sign in 3, and was off by 0.45 eV (55%) on average. One reference was measured in supercritical CO₂, and one is our slope through two measured rates. No barrier of a metal precursor, or on a nitride, was checked. As a rough test of energies, one molecule's ligand exchanges in r²SCAN+rVV10 released this share of a whole cycle's measured heat, which includes the film's condensation: 72% for Al₂O₃. These checks, and any counts of repeated searches, are from calculations in our DFT code, another code. On our DFT code's structures for 81 cases, VASP's barriers and energies differed from that code's by a mean 0.016 eV in r²SCAN+rVV10 (1.4% of their mean size), by 0.009 eV or less in HSE06-D3(BJ) and RPBE (under 1%), and by 0.031 eV in rev-vdW-DF2 (3%). In the 38 quickest of 64 cases that were repeated whole, r²SCAN+rVV10's values differed by a median 0.013 eV (1%). But three of those searches ended with another path or site, and had values up to fourfold, or 1.5 eV, apart. RPBE has no dispersion term, so can put a state that dispersion binds, as it does a large adsorbed molecule, far too high. The methods' agreement is therefore also counted without it. A value “on a cluster” is a hybrid's on the slab, corrected to the named method on a cluster that is cut from it, and so isn't independent of that hybrid's."}], "members": [{"member": "amorphous SiO₂ with 4.1 OH per nm²", "note": "Its own record lists a doubt. It lies at whichever site of one amorphous patch its own search chose, so a difference from another member can be that of their sites.", "r²SCAN+rVV10": 0.74, "HSE06-D3(BJ)": 0.81, "rev-vdW-DF2": 0.75, "RPBE": 0.97}, {"member": "α-cristobalite SiO₂(101) with 4.9 single silanols per nm²", "r²SCAN+rVV10": 0.87, "CCSD(T) on a cluster": 0.96, "HSE06-D3(BJ)": 0.94, "rev-vdW-DF2": 0.89, "RPBE": 1.04, "ωB97M-V on a cluster": 0.9}], "agreement": {"margin": 0.03, "all methods but RPBE and CCSD(T) on a cluster and ωB97M-V on a cluster": {"on_each_member's_sign": {"agree": 2, "disagree": 0}, "on_each_pair's_order": {"agree": 1, "disagree": 0}}, "all methods": {"on_each_member's_sign": {"agree": 2, "disagree": 0}, "on_each_pair's_order": {"agree": 1, "disagree": 0}}, "HSE06-D3(BJ) against r²SCAN+rVV10": {"on_each_member's_sign": {"agree": 2, "disagree": 0}, "on_each_pair's_order": {"agree": 1, "disagree": 0}, "mean_difference": 0.07, "mean_absolute_difference_as_percent_of_the_mean_size": 8.7, "mean_absolute_difference_in_changes_between_members_as_percent_of_their_mean_size": 0.0}, "rev-vdW-DF2 against r²SCAN+rVV10": {"on_each_member's_sign": {"agree": 2, "disagree": 0}, "on_each_pair's_order": {"agree": 1, "disagree": 0}, "mean_difference": 0.015, "mean_absolute_difference_as_percent_of_the_mean_size": 1.9, "mean_absolute_difference_in_changes_between_members_as_percent_of_their_mean_size": 7.7}, "RPBE against r²SCAN+rVV10": {"on_each_member's_sign": {"agree": 2, "disagree": 0}, "on_each_pair's_order": {"agree": 1, "disagree": 0}, "mean_difference": 0.2, "mean_absolute_difference_as_percent_of_the_mean_size": 24.8, "mean_absolute_difference_in_changes_between_members_as_percent_of_their_mean_size": 46.2}}}, {"quantity": "the largest rise on the whole way from the reactants to the products, any desorption included, in eV", "methods_and_checks": [{"for": ["amorphous SiO₂ with 4.1 OH per nm²"], "about": "Plane-wave PAW DFT on slabs in VASP 6.6.1, with no zero-point terms. A learned potential proposed the structures, r²SCAN+rVV10 converged them, and any other method is a single point on those. This sort of step missed our check against measurements. Against 4 measured apparent activation energies, of silanes with silica's OH and of water with Al–CH₃, with zero-point terms added, r²SCAN+rVV10 was off by 0.27 eV on average (31% of their mean size), and too low in 2. On the same structures the error was 0.26 eV (30%) in HSE06-D3(BJ), 0.28 eV (33%) in rev-vdW-DF2, 0.48 eV (56%) in RPBE. Of 5 differences over 0.3 eV between those cases, r²SCAN+rVV10 had the right sign in 3, and was off by 0.45 eV (55%) on average. One reference was measured in supercritical CO₂, and one is our slope through two measured rates. No barrier of a metal precursor, or on a nitride, was checked. As a rough test of energies, one molecule's ligand exchanges in r²SCAN+rVV10 released this share of a whole cycle's measured heat, which includes the film's condensation: 72% for Al₂O₃. These checks, and any counts of repeated searches, are from calculations in our DFT code, another code. On our DFT code's structures for 81 cases, VASP's barriers and energies differed from that code's by a mean 0.016 eV in r²SCAN+rVV10 (1.4% of their mean size), by 0.009 eV or less in HSE06-D3(BJ) and RPBE (under 1%), and by 0.031 eV in rev-vdW-DF2 (3%). In the 38 quickest of 64 cases that were repeated whole, r²SCAN+rVV10's values differed by a median 0.013 eV (1%). But three of those searches ended with another path or site, and had values up to fourfold, or 1.5 eV, apart. RPBE has no dispersion term, so can put a state that dispersion binds, as it does a large adsorbed molecule, far too high. The methods' agreement is therefore also counted without it."}, {"for": ["α-cristobalite SiO₂(101) with 4.9 single silanols per nm²"], "about": "Plane-wave PAW DFT on slabs in VASP 6.6.1, with no zero-point terms. A learned potential proposed the structures, r²SCAN+rVV10 converged them, and any other method is a single point on those. This sort of step missed our check against measurements. Against 4 measured apparent activation energies, of silanes with silica's OH and of water with Al–CH₃, with zero-point terms added, r²SCAN+rVV10 was off by 0.27 eV on average (31% of their mean size), and too low in 2. On the same structures the error was 0.26 eV (30%) in HSE06-D3(BJ), 0.28 eV (33%) in rev-vdW-DF2, 0.48 eV (56%) in RPBE. Of 5 differences over 0.3 eV between those cases, r²SCAN+rVV10 had the right sign in 3, and was off by 0.45 eV (55%) on average. One reference was measured in supercritical CO₂, and one is our slope through two measured rates. No barrier of a metal precursor, or on a nitride, was checked. As a rough test of energies, one molecule's ligand exchanges in r²SCAN+rVV10 released this share of a whole cycle's measured heat, which includes the film's condensation: 72% for Al₂O₃. These checks, and any counts of repeated searches, are from calculations in our DFT code, another code. On our DFT code's structures for 81 cases, VASP's barriers and energies differed from that code's by a mean 0.016 eV in r²SCAN+rVV10 (1.4% of their mean size), by 0.009 eV or less in HSE06-D3(BJ) and RPBE (under 1%), and by 0.031 eV in rev-vdW-DF2 (3%). In the 38 quickest of 64 cases that were repeated whole, r²SCAN+rVV10's values differed by a median 0.013 eV (1%). But three of those searches ended with another path or site, and had values up to fourfold, or 1.5 eV, apart. RPBE has no dispersion term, so can put a state that dispersion binds, as it does a large adsorbed molecule, far too high. The methods' agreement is therefore also counted without it. A value “on a cluster” is a hybrid's on the slab, corrected to the named method on a cluster that is cut from it, and so isn't independent of that hybrid's."}], "members": [{"member": "amorphous SiO₂ with 4.1 OH per nm²", "note": "Its own record lists a doubt. It lies at whichever site of one amorphous patch its own search chose, so a difference from another member can be that of their sites.", "r²SCAN+rVV10": 0.74, "HSE06-D3(BJ)": 0.81, "rev-vdW-DF2": 0.75, "RPBE": 0.97}, {"member": "α-cristobalite SiO₂(101) with 4.9 single silanols per nm²", "r²SCAN+rVV10": 0.87, "CCSD(T) on a cluster": 0.96, "HSE06-D3(BJ)": 0.94, "rev-vdW-DF2": 0.89, "RPBE": 1.04, "ωB97M-V on a cluster": 0.9}], "agreement": {"margin": 0.03, "all methods but RPBE and CCSD(T) on a cluster and ωB97M-V on a cluster": {"on_each_member's_sign": {"agree": 2, "disagree": 0}, "on_each_pair's_order": {"agree": 1, "disagree": 0}}, "all methods": {"on_each_member's_sign": {"agree": 2, "disagree": 0}, "on_each_pair's_order": {"agree": 1, "disagree": 0}}, "HSE06-D3(BJ) against r²SCAN+rVV10": {"on_each_member's_sign": {"agree": 2, "disagree": 0}, "on_each_pair's_order": {"agree": 1, "disagree": 0}, "mean_difference": 0.07, "mean_absolute_difference_as_percent_of_the_mean_size": 8.7, "mean_absolute_difference_in_changes_between_members_as_percent_of_their_mean_size": 0.0}, "rev-vdW-DF2 against r²SCAN+rVV10": {"on_each_member's_sign": {"agree": 2, "disagree": 0}, "on_each_pair's_order": {"agree": 1, "disagree": 0}, "mean_difference": 0.015, "mean_absolute_difference_as_percent_of_the_mean_size": 1.9, "mean_absolute_difference_in_changes_between_members_as_percent_of_their_mean_size": 7.7}, "RPBE against r²SCAN+rVV10": {"on_each_member's_sign": {"agree": 2, "disagree": 0}, "on_each_pair's_order": {"agree": 1, "disagree": 0}, "mean_difference": 0.2, "mean_absolute_difference_as_percent_of_the_mean_size": 24.8, "mean_absolute_difference_in_changes_between_members_as_percent_of_their_mean_size": 46.2}}}, {"quantity": "the saddle's energy from the gas, in eV", "methods_and_checks": [{"for": ["amorphous SiO₂ with 4.1 OH per nm²"], "about": "Plane-wave PAW DFT on slabs in VASP 6.6.1, with no zero-point terms. A learned potential proposed the structures, r²SCAN+rVV10 converged them, and any other method is a single point on those. This sort of step missed our check against measurements. Against 4 measured apparent activation energies, of silanes with silica's OH and of water with Al–CH₃, with zero-point terms added, r²SCAN+rVV10 was off by 0.27 eV on average (31% of their mean size), and too low in 2. On the same structures the error was 0.26 eV (30%) in HSE06-D3(BJ), 0.28 eV (33%) in rev-vdW-DF2, 0.48 eV (56%) in RPBE. Of 5 differences over 0.3 eV between those cases, r²SCAN+rVV10 had the right sign in 3, and was off by 0.45 eV (55%) on average. One reference was measured in supercritical CO₂, and one is our slope through two measured rates. No barrier of a metal precursor, or on a nitride, was checked. As a rough test of energies, one molecule's ligand exchanges in r²SCAN+rVV10 released this share of a whole cycle's measured heat, which includes the film's condensation: 72% for Al₂O₃. These checks, and any counts of repeated searches, are from calculations in our DFT code, another code. On our DFT code's structures for 81 cases, VASP's barriers and energies differed from that code's by a mean 0.016 eV in r²SCAN+rVV10 (1.4% of their mean size), by 0.009 eV or less in HSE06-D3(BJ) and RPBE (under 1%), and by 0.031 eV in rev-vdW-DF2 (3%). In the 38 quickest of 64 cases that were repeated whole, r²SCAN+rVV10's values differed by a median 0.013 eV (1%). But three of those searches ended with another path or site, and had values up to fourfold, or 1.5 eV, apart. RPBE has no dispersion term, so can put a state that dispersion binds, as it does a large adsorbed molecule, far too high. The methods' agreement is therefore also counted without it."}, {"for": ["α-cristobalite SiO₂(101) with 4.9 single silanols per nm²"], "about": "Plane-wave PAW DFT on slabs in VASP 6.6.1, with no zero-point terms. A learned potential proposed the structures, r²SCAN+rVV10 converged them, and any other method is a single point on those. This sort of step missed our check against measurements. Against 4 measured apparent activation energies, of silanes with silica's OH and of water with Al–CH₃, with zero-point terms added, r²SCAN+rVV10 was off by 0.27 eV on average (31% of their mean size), and too low in 2. On the same structures the error was 0.26 eV (30%) in HSE06-D3(BJ), 0.28 eV (33%) in rev-vdW-DF2, 0.48 eV (56%) in RPBE. Of 5 differences over 0.3 eV between those cases, r²SCAN+rVV10 had the right sign in 3, and was off by 0.45 eV (55%) on average. One reference was measured in supercritical CO₂, and one is our slope through two measured rates. No barrier of a metal precursor, or on a nitride, was checked. As a rough test of energies, one molecule's ligand exchanges in r²SCAN+rVV10 released this share of a whole cycle's measured heat, which includes the film's condensation: 72% for Al₂O₃. These checks, and any counts of repeated searches, are from calculations in our DFT code, another code. On our DFT code's structures for 81 cases, VASP's barriers and energies differed from that code's by a mean 0.016 eV in r²SCAN+rVV10 (1.4% of their mean size), by 0.009 eV or less in HSE06-D3(BJ) and RPBE (under 1%), and by 0.031 eV in rev-vdW-DF2 (3%). In the 38 quickest of 64 cases that were repeated whole, r²SCAN+rVV10's values differed by a median 0.013 eV (1%). But three of those searches ended with another path or site, and had values up to fourfold, or 1.5 eV, apart. RPBE has no dispersion term, so can put a state that dispersion binds, as it does a large adsorbed molecule, far too high. The methods' agreement is therefore also counted without it. A value “on a cluster” is a hybrid's on the slab, corrected to the named method on a cluster that is cut from it, and so isn't independent of that hybrid's."}], "members": [{"member": "amorphous SiO₂ with 4.1 OH per nm²", "note": "Its own record lists a doubt. It lies at whichever site of one amorphous patch its own search chose, so a difference from another member can be that of their sites.", "r²SCAN+rVV10": 0.21, "HSE06-D3(BJ)": 0.32, "rev-vdW-DF2": 0.26, "RPBE": 0.79}, {"member": "α-cristobalite SiO₂(101) with 4.9 single silanols per nm²", "r²SCAN+rVV10": 0.13, "CCSD(T) on a cluster": 0.26, "HSE06-D3(BJ)": 0.23, "rev-vdW-DF2": 0.19, "RPBE": 0.72, "ωB97M-V on a cluster": 0.19}], "agreement": {"margin": 0.03, "all methods but RPBE and CCSD(T) on a cluster and ωB97M-V on a cluster": {"on_each_member's_sign": {"agree": 2, "disagree": 0}, "on_each_pair's_order": {"agree": 1, "disagree": 0}}, "all methods": {"on_each_member's_sign": {"agree": 2, "disagree": 0}, "on_each_pair's_order": {"agree": 1, "disagree": 0}}, "HSE06-D3(BJ) against r²SCAN+rVV10": {"on_each_member's_sign": {"agree": 2, "disagree": 0}, "on_each_pair's_order": {"agree": 1, "disagree": 0}, "mean_difference": 0.105, "mean_absolute_difference_as_percent_of_the_mean_size": 61.8, "mean_absolute_difference_in_changes_between_members_as_percent_of_their_mean_size": 12.5}, "rev-vdW-DF2 against r²SCAN+rVV10": {"on_each_member's_sign": {"agree": 2, "disagree": 0}, "on_each_pair's_order": {"agree": 1, "disagree": 0}, "mean_difference": 0.055, "mean_absolute_difference_as_percent_of_the_mean_size": 32.4, "mean_absolute_difference_in_changes_between_members_as_percent_of_their_mean_size": 12.5}, "RPBE against r²SCAN+rVV10": {"on_each_member's_sign": {"agree": 2, "disagree": 0}, "on_each_pair's_order": {"agree": 1, "disagree": 0}, "mean_difference": 0.585, "mean_absolute_difference_as_percent_of_the_mean_size": 344.1, "mean_absolute_difference_in_changes_between_members_as_percent_of_their_mean_size": 12.5}}}, {"quantity": "the adsorption energy, in eV", "methods_and_checks": [{"for": ["amorphous SiO₂ with 4.1 OH per nm²"], "about": "Plane-wave PAW DFT on slabs in VASP 6.6.1, with no zero-point terms. A learned potential proposed the structures, r²SCAN+rVV10 converged them, and any other method is a single point on those. This sort of step missed our check against measurements. Against 4 measured apparent activation energies, of silanes with silica's OH and of water with Al–CH₃, with zero-point terms added, r²SCAN+rVV10 was off by 0.27 eV on average (31% of their mean size), and too low in 2. On the same structures the error was 0.26 eV (30%) in HSE06-D3(BJ), 0.28 eV (33%) in rev-vdW-DF2, 0.48 eV (56%) in RPBE. Of 5 differences over 0.3 eV between those cases, r²SCAN+rVV10 had the right sign in 3, and was off by 0.45 eV (55%) on average. One reference was measured in supercritical CO₂, and one is our slope through two measured rates. No barrier of a metal precursor, or on a nitride, was checked. As a rough test of energies, one molecule's ligand exchanges in r²SCAN+rVV10 released this share of a whole cycle's measured heat, which includes the film's condensation: 72% for Al₂O₃. These checks, and any counts of repeated searches, are from calculations in our DFT code, another code. On our DFT code's structures for 81 cases, VASP's barriers and energies differed from that code's by a mean 0.016 eV in r²SCAN+rVV10 (1.4% of their mean size), by 0.009 eV or less in HSE06-D3(BJ) and RPBE (under 1%), and by 0.031 eV in rev-vdW-DF2 (3%). In the 38 quickest of 64 cases that were repeated whole, r²SCAN+rVV10's values differed by a median 0.013 eV (1%). But three of those searches ended with another path or site, and had values up to fourfold, or 1.5 eV, apart. RPBE has no dispersion term, so can put a state that dispersion binds, as it does a large adsorbed molecule, far too high. The methods' agreement is therefore also counted without it."}, {"for": ["α-cristobalite SiO₂(101) with 4.9 single silanols per nm²"], "about": "Plane-wave PAW DFT on slabs in VASP 6.6.1, with no zero-point terms. A learned potential proposed the structures, r²SCAN+rVV10 converged them, and any other method is a single point on those. This sort of step missed our check against measurements. Against 4 measured apparent activation energies, of silanes with silica's OH and of water with Al–CH₃, with zero-point terms added, r²SCAN+rVV10 was off by 0.27 eV on average (31% of their mean size), and too low in 2. On the same structures the error was 0.26 eV (30%) in HSE06-D3(BJ), 0.28 eV (33%) in rev-vdW-DF2, 0.48 eV (56%) in RPBE. Of 5 differences over 0.3 eV between those cases, r²SCAN+rVV10 had the right sign in 3, and was off by 0.45 eV (55%) on average. One reference was measured in supercritical CO₂, and one is our slope through two measured rates. No barrier of a metal precursor, or on a nitride, was checked. As a rough test of energies, one molecule's ligand exchanges in r²SCAN+rVV10 released this share of a whole cycle's measured heat, which includes the film's condensation: 72% for Al₂O₃. These checks, and any counts of repeated searches, are from calculations in our DFT code, another code. On our DFT code's structures for 81 cases, VASP's barriers and energies differed from that code's by a mean 0.016 eV in r²SCAN+rVV10 (1.4% of their mean size), by 0.009 eV or less in HSE06-D3(BJ) and RPBE (under 1%), and by 0.031 eV in rev-vdW-DF2 (3%). In the 38 quickest of 64 cases that were repeated whole, r²SCAN+rVV10's values differed by a median 0.013 eV (1%). But three of those searches ended with another path or site, and had values up to fourfold, or 1.5 eV, apart. RPBE has no dispersion term, so can put a state that dispersion binds, as it does a large adsorbed molecule, far too high. The methods' agreement is therefore also counted without it. A value “on a cluster” is a hybrid's on the slab, corrected to the named method on a cluster that is cut from it, and so isn't independent of that hybrid's."}], "members": [{"member": "amorphous SiO₂ with 4.1 OH per nm²", "note": "Its own record lists a doubt. It lies at whichever site of one amorphous patch its own search chose, so a difference from another member can be that of their sites.", "r²SCAN+rVV10": -0.53, "HSE06-D3(BJ)": -0.49, "rev-vdW-DF2": -0.48, "RPBE": -0.19}, {"member": "α-cristobalite SiO₂(101) with 4.9 single silanols per nm²", "r²SCAN+rVV10": -0.74, "CCSD(T) on a cluster": -0.7, "HSE06-D3(BJ)": -0.71, "rev-vdW-DF2": -0.7, "RPBE": -0.32, "ωB97M-V on a cluster": -0.7}], "agreement": {"margin": 0.03, "all methods but RPBE and CCSD(T) on a cluster and ωB97M-V on a cluster": {"on_each_member's_sign": {"agree": 2, "disagree": 0}, "on_each_pair's_order": {"agree": 1, "disagree": 0}}, "all methods": {"on_each_member's_sign": {"agree": 2, "disagree": 0}, "on_each_pair's_order": {"agree": 1, "disagree": 0}}, "HSE06-D3(BJ) against r²SCAN+rVV10": {"on_each_member's_sign": {"agree": 2, "disagree": 0}, "on_each_pair's_order": {"agree": 1, "disagree": 0}, "mean_difference": 0.035, "mean_absolute_difference_as_percent_of_the_mean_size": 5.5, "mean_absolute_difference_in_changes_between_members_as_percent_of_their_mean_size": 4.8}, "rev-vdW-DF2 against r²SCAN+rVV10": {"on_each_member's_sign": {"agree": 2, "disagree": 0}, "on_each_pair's_order": {"agree": 1, "disagree": 0}, "mean_difference": 0.045, "mean_absolute_difference_as_percent_of_the_mean_size": 7.1, "mean_absolute_difference_in_changes_between_members_as_percent_of_their_mean_size": 4.8}, "RPBE against r²SCAN+rVV10": {"on_each_member's_sign": {"agree": 2, "disagree": 0}, "on_each_pair's_order": {"agree": 1, "disagree": 0}, "mean_difference": 0.38, "mean_absolute_difference_as_percent_of_the_mean_size": 59.8, "mean_absolute_difference_in_changes_between_members_as_percent_of_their_mean_size": 38.1}}}, {"quantity": "the reaction energy, in eV", "methods_and_checks": [{"for": ["amorphous SiO₂ with 4.1 OH per nm²"], "about": "Plane-wave PAW DFT on slabs in VASP 6.6.1, with no zero-point terms. A learned potential proposed the structures, r²SCAN+rVV10 converged them, and any other method is a single point on those. This sort of step missed our check against measurements. Against 4 measured apparent activation energies, of silanes with silica's OH and of water with Al–CH₃, with zero-point terms added, r²SCAN+rVV10 was off by 0.27 eV on average (31% of their mean size), and too low in 2. On the same structures the error was 0.26 eV (30%) in HSE06-D3(BJ), 0.28 eV (33%) in rev-vdW-DF2, 0.48 eV (56%) in RPBE. Of 5 differences over 0.3 eV between those cases, r²SCAN+rVV10 had the right sign in 3, and was off by 0.45 eV (55%) on average. One reference was measured in supercritical CO₂, and one is our slope through two measured rates. No barrier of a metal precursor, or on a nitride, was checked. As a rough test of energies, one molecule's ligand exchanges in r²SCAN+rVV10 released this share of a whole cycle's measured heat, which includes the film's condensation: 72% for Al₂O₃. These checks, and any counts of repeated searches, are from calculations in our DFT code, another code. On our DFT code's structures for 81 cases, VASP's barriers and energies differed from that code's by a mean 0.016 eV in r²SCAN+rVV10 (1.4% of their mean size), by 0.009 eV or less in HSE06-D3(BJ) and RPBE (under 1%), and by 0.031 eV in rev-vdW-DF2 (3%). In the 38 quickest of 64 cases that were repeated whole, r²SCAN+rVV10's values differed by a median 0.013 eV (1%). But three of those searches ended with another path or site, and had values up to fourfold, or 1.5 eV, apart. RPBE has no dispersion term, so can put a state that dispersion binds, as it does a large adsorbed molecule, far too high. The methods' agreement is therefore also counted without it."}, {"for": ["α-cristobalite SiO₂(101) with 4.9 single silanols per nm²"], "about": "Plane-wave PAW DFT on slabs in VASP 6.6.1, with no zero-point terms. A learned potential proposed the structures, r²SCAN+rVV10 converged them, and any other method is a single point on those. This sort of step missed our check against measurements. Against 4 measured apparent activation energies, of silanes with silica's OH and of water with Al–CH₃, with zero-point terms added, r²SCAN+rVV10 was off by 0.27 eV on average (31% of their mean size), and too low in 2. On the same structures the error was 0.26 eV (30%) in HSE06-D3(BJ), 0.28 eV (33%) in rev-vdW-DF2, 0.48 eV (56%) in RPBE. Of 5 differences over 0.3 eV between those cases, r²SCAN+rVV10 had the right sign in 3, and was off by 0.45 eV (55%) on average. One reference was measured in supercritical CO₂, and one is our slope through two measured rates. No barrier of a metal precursor, or on a nitride, was checked. As a rough test of energies, one molecule's ligand exchanges in r²SCAN+rVV10 released this share of a whole cycle's measured heat, which includes the film's condensation: 72% for Al₂O₃. These checks, and any counts of repeated searches, are from calculations in our DFT code, another code. On our DFT code's structures for 81 cases, VASP's barriers and energies differed from that code's by a mean 0.016 eV in r²SCAN+rVV10 (1.4% of their mean size), by 0.009 eV or less in HSE06-D3(BJ) and RPBE (under 1%), and by 0.031 eV in rev-vdW-DF2 (3%). In the 38 quickest of 64 cases that were repeated whole, r²SCAN+rVV10's values differed by a median 0.013 eV (1%). But three of those searches ended with another path or site, and had values up to fourfold, or 1.5 eV, apart. RPBE has no dispersion term, so can put a state that dispersion binds, as it does a large adsorbed molecule, far too high. The methods' agreement is therefore also counted without it. A value “on a cluster” is a hybrid's on the slab, corrected to the named method on a cluster that is cut from it, and so isn't independent of that hybrid's."}], "members": [{"member": "amorphous SiO₂ with 4.1 OH per nm²", "note": "Its own record lists a doubt. It lies at whichever site of one amorphous patch its own search chose, so a difference from another member can be that of their sites.", "r²SCAN+rVV10": -0.25, "HSE06-D3(BJ)": -0.15, "rev-vdW-DF2": -0.2, "RPBE": -0.25}, {"member": "α-cristobalite SiO₂(101) with 4.9 single silanols per nm²", "r²SCAN+rVV10": -0.38, "HSE06-D3(BJ)": -0.33, "rev-vdW-DF2": -0.33, "RPBE": -0.28}], "agreement": {"margin": 0.03, "all methods but RPBE": {"on_each_member's_sign": {"agree": 2, "disagree": 0}, "on_each_pair's_order": {"agree": 1, "disagree": 0}}, "all methods": {"on_each_member's_sign": {"agree": 2, "disagree": 0}, "on_each_pair's_order": {"agree": 0, "disagree": 0, "too_close_to_tell": 1}}, "HSE06-D3(BJ) against r²SCAN+rVV10": {"on_each_member's_sign": {"agree": 2, "disagree": 0}, "on_each_pair's_order": {"agree": 1, "disagree": 0}, "mean_difference": 0.075, "mean_absolute_difference_as_percent_of_the_mean_size": 23.8, "mean_absolute_difference_in_changes_between_members_as_percent_of_their_mean_size": 38.5}, "rev-vdW-DF2 against r²SCAN+rVV10": {"on_each_member's_sign": {"agree": 2, "disagree": 0}, "on_each_pair's_order": {"agree": 1, "disagree": 0}, "mean_difference": 0.05, "mean_absolute_difference_as_percent_of_the_mean_size": 15.9, "mean_absolute_difference_in_changes_between_members_as_percent_of_their_mean_size": 0.0}, "RPBE against r²SCAN+rVV10": {"on_each_member's_sign": {"agree": 2, "disagree": 0}, "on_each_pair's_order": {"agree": 0, "disagree": 0, "too_close_to_tell": 1}, "mean_difference": 0.05, "mean_absolute_difference_as_percent_of_the_mean_size": 15.9, "mean_absolute_difference_in_changes_between_members_as_percent_of_their_mean_size": 76.9}}}]}